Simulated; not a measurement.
{"formula": "Y2Ge2O7", "space_group": "P-1", "property": "spin–orbit splittings at the band edges", "method": {"name": "r²SCAN with spin–orbit coupling", "program": "dft", "known_error": "In our tests on 11 semiconductors with no atom heavier than tellurium, r²SCAN's split-off energies were typically 5% under the measured ones (in Carrier and Wei, arXiv:cond-mat/0403409), while its gaps are usually too narrow, and its spin splittings have had only one test against measurement (Sakano et al., arXiv:1205.3005)."}, "notes": ["The bands, and so the gap, were made self-consistent with spin–orbit coupling, with no atom moved.", "The crystal has an inversion, which with time reversal keeps every level twofold, so no band's spins are split.", "Coordinates of k are in the reciprocal axes of the conventional cell.", "The remaining notes are on the crystal's structure and ground state.", "The gap in r²SCAN is typically 20 to 30% too narrow, by our tests."], "structure": {"cell": {"a": 6.802, "b": 6.848, "c": 12.171, "alpha": 94.57, "beta": 90.49, "gamma": 92.72}, "sites": [["Y", "2i", 0.0434, 0.1449, 0.3592], ["Y", "2i", 0.1892, 0.6722, 0.8841], ["Y", "2i", 0.261, 0.3438, 0.6303], ["Y", "2i", 0.3157, 0.0396, 0.1128], ["Ge", "2i", 0.1572, 0.1569, 0.8857], ["Ge", "2i", 0.2513, 0.6418, 0.4084], ["Ge", "2i", 0.306, 0.514, 0.1657], ["Ge", "2i", 0.4222, 0.8426, 0.6303], ["O", "2i", 0.0112, 0.0013, 0.1911], ["O", "2i", 0.0627, 0.8042, 0.4161], ["O", "2i", 0.0862, 0.2246, 0.0197], ["O", "2i", 0.0962, 0.4076, 0.225], ["O", "2i", 0.1798, 0.417, 0.456], ["O", "2i", 0.2287, 0.3564, 0.8156], ["O", "2i", 0.2511, 0.6771, 0.6871], ["O", "2i", 0.2587, 0.0257, 0.6164], ["O", "2i", 0.2703, 0.6974, 0.0775], ["O", "2i", 0.3437, 0.9928, 0.9145], ["O", "2i", 0.3582, 0.0888, 0.3039], ["O", "2i", 0.4118, 0.6325, 0.2941], ["O", "2i", 0.4595, 0.7294, 0.4956], ["O", "2i", 0.4694, 0.3389, 0.1204]], "relaxed_in": "r²SCAN", "starting_structure": "a calculated one from the Alexandria database"}, "values": {"r²SCAN_gap_without_the_coupling_eV": 4.26, "r²SCAN_gap_with_the_coupling_eV": 4.26, "valence_top_at": "zone-boundary point k = (0.5, −0.5, 0.5)", "conduction_bottom_at": "Γ", "valence_spin_splitting_meV": 0, "valence_spin_splitting_coefficient_α_eV_Å": 0, "conduction_spin_splitting_meV": 0, "conduction_spin_splitting_coefficient_α_eV_Å": 0}, "ground_state": {"method": "r²SCAN", "program": "dft", "energy_above_hull_meV_per_atom": 30, "magnetic_order": "none"}, "notes_on_the_results": {"notes": ["Without the coupling, neither edge is a threefold level that lies clear of the other bands, so no split-off energy is given.", "The remaining notes are on the crystal's structure and ground state.", "The crystal lies 30 meV per atom above another structure of this formula, one from the Materials Project in space group Fd-3m.", "Another structure of this formula, a measured one (COD 2016209) in space group P4_32_12, lies 22 meV per atom below the crystal."]}, "run_times": {"this_property": ["r²SCAN+SOC single point with band energies (44 atoms, 18 k-points, with a search for the band edges over many further k-points): 41 s on 16 vCPUs (AMD EPYC)."]}}